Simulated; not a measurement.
{"material": "Al0.83Sc0.17N with Lu on 12.5% of the cation sites, stress-free", "wanted": "its permittivity, stiffness and piezoelectric constants", "series": ["Wurtzites with 6 Lu on cation sites, in a cell of 48 formula units, stress-free: the host changes", "Al0.83Sc0.17N with 6 X on cation sites, in a cell of 48 formula units, stress-free: the element X changes", "Al0.83Sc0.17N with n Lu on cation sites, in a cell of 48 formula units, stress-free: the number n changes"], "method": "Plane-wave PAW DFT in our DFT code, at 0 K, in a neutral periodic cell of 48 formula units, Al34Sc8Lu6N48, with a smooth cutoff centred at 570 eV (510 in HSE06). Structures were searched with the learned potential PET-MAD, and relaxed on the forces of r²SCAN+rVV10. The cations are in one fixed quasi-random arrangement. The cell's a and c are relaxed, and it keeps its hexagonal shape. Values in r²SCAN, PBEsol, LDA and HSE06 are each relaxed again in that functional, on its own lattice. Gaps are between the last filled and the first empty level on four k-points that include Γ, after a search for lower electronic states. Optical permittivities and Born charges are by perturbation theory, on k-points that our DFT code refines. The ions' harmonic response, the stiffness and the Berry phases are by finite differences on the k-point (¼, ¼, ¼), and in HSE06 on those four points.", "definitions": "Permittivities are relative and at fixed strain, stiffnesses are at fixed field, and piezoelectric constants are the proper ones. All are those of one domain, with no part from moving walls, hopping defects or a change of phase. Axis 3 is c, from a cation to the anion that it bonds along c, and the tensors are averaged about it. d33f = e33/C33 and e31f = e31 − e33·C13/C33 are a clamped film's, kt² = e33²/(e33² + ε₀·ε33·C33), and the sound speed is the longitudinal one at open circuit. The effective polar frequency is that at which one vibration with all the Born charges' strength would give the ions' part of the permittivity. The shifts are means along axis 3, for a field or a strain along it, and linearity is tested only there. Coordinations are Hoppe's effective ones.", "known_errors": ["Mean errors of r²SCAN+rVV10 against measurements at room temperature, with marks that were set beforehand: undoped wurtzites' stiffness, 5% on 15 values (mark 10%); undoped wurtzites' piezoelectric constants, 17% on 6 values (mark 20%); undoped wurtzites' static permittivity, 8% on 5 values (mark 15%); AlScN's stiffness, 5% on 14 values (mark 10%) and 8% on 6 changes with doping (mark 50%); AlScN's piezoelectric constants e, 10% on 11 values (mark 20%) and 22% on 2 changes with doping (mark 50%); AlScN's piezoelectric constants d, 13% on 7 values (mark 30%); d33 in wurtzite alloys other than AlScN, 57% on 4 values (mark 30%), which misses; their gain in d33, 37% on 6 changes with doping (mark 50%); AlN alloys' coupling, 36% on 7 values (mark 30%) and 65% on 2 changes with doping (mark 50%), which misses; AlN alloys' sound speed, 6% on 5 values (mark 7%) and 20% on 3 changes with doping (mark 50%); AlN alloys' static permittivity, 19% on 8 values (mark 20%); wurtzites' optical permittivity, 12% on 11 values (mark 10%) and 37% on 5 changes with doping (mark 50%), which misses.", "For AlN and its alloys alone, the sizes were off by these amounts: static permittivity −35 to +15% (9 values); constants e −13 to +24% (14 values); constants d −22 to +28% (9 values); coupling −4 to +94% (7 values); stiffness −16 to +14% (19 values); optical permittivity −6 to −3% (3 values).", "Most alloys' measured values are films' or resonators', and laboratories differ by up to about half, so that error may not all be the method's. Strained films, GaN's piezoelectric constants and hosts other than AlN, GaN and ZnO weren't checked against measurements.", "Against denser k-meshes, in three alloys, the semilocal permittivities, stiffnesses and e33 moved by 0.2% at most, and the shears' e by under 2%.", "In 8 polar cells VASP, along our DFT code's patterns of shifts, differed on average by 12.6% in the ions' part of ε33, 1.2% in e33 and 0.3% in C33.", "In 12 nitride alloys, the standard deviation between two or three quasi-random arrangements was 0 to 8% in e33, 1 to 12% in d33f and 0 to 5% in ε33."], "phases": {"wurtzite": {"static_permittivity_33": {"r²SCAN+rVV10": 12.34, "r²SCAN": 12.34, "PBEsol": 13.19, "LDA": 12.96, "HSE06": 12.26}, "static_permittivity_11": {"r²SCAN+rVV10": 9.18, "r²SCAN": 9.22, "PBEsol": 9.73, "LDA": 9.54, "HSE06": 9.05}, "optical_permittivity_33": {"r²SCAN+rVV10": 5.13, "r²SCAN": 5.11, "PBEsol": 5.63, "LDA": 5.56, "HSE06": 4.9}, "optical_permittivity_11": {"r²SCAN+rVV10": 4.89, "r²SCAN": 4.87, "PBEsol": 5.33, "LDA": 5.27, "HSE06": 4.68}, "e33_C_per_m2": {"r²SCAN+rVV10": 2.3, "r²SCAN": 2.22, "PBEsol": 2.42, "LDA": 2.55, "HSE06": 2.31}, "e31_C_per_m2": {"r²SCAN+rVV10": -0.74, "r²SCAN": -0.71, "PBEsol": -0.76, "LDA": -0.8, "HSE06": -0.73}, "e15_C_per_m2": {"r²SCAN+rVV10": -0.26, "r²SCAN": -0.25, "PBEsol": -0.27, "LDA": -0.28, "HSE06": -0.26}, "d33_pm_per_V": {"r²SCAN+rVV10": 17.6, "r²SCAN": 16.4, "PBEsol": 21.8, "LDA": 22.9, "HSE06": 17.8}, "d31_pm_per_V": {"r²SCAN+rVV10": -6.7, "r²SCAN": -6.2, "PBEsol": -8.2, "LDA": -8.5, "HSE06": -6.7}, "d15_pm_per_V": {"r²SCAN+rVV10": -2.6, "r²SCAN": -2.5, "PBEsol": -2.9, "LDA": -2.9, "HSE06": -2.5}, "d33f_pm_per_V": {"r²SCAN+rVV10": 10.04, "r²SCAN": 9.56, "PBEsol": 11.7, "LDA": 11.96, "HSE06": 10.17}, "e31f_C_per_m2": {"r²SCAN+rVV10": -2.05, "r²SCAN": -1.93, "PBEsol": -2.26, "LDA": -2.43, "HSE06": -2.05}, "thickness_coupling_kt2_percent": {"r²SCAN+rVV10": 17.5, "r²SCAN": 16.2, "PBEsol": 19.5, "LDA": 21.0, "HSE06": 17.8}, "C33_GPa": {"r²SCAN+rVV10": 229, "r²SCAN": 232, "PBEsol": 207, "LDA": 213, "HSE06": 227}, "C11_GPa": {"r²SCAN+rVV10": 306, "r²SCAN": 305, "PBEsol": 289, "LDA": 303, "HSE06": 305}, "C12_GPa": {"r²SCAN+rVV10": 150, "r²SCAN": 146, "PBEsol": 146, "LDA": 156, "HSE06": 147}, "C13_GPa": {"r²SCAN+rVV10": 130, "r²SCAN": 127, "PBEsol": 128, "LDA": 136, "HSE06": 129}, "C44_GPa": {"r²SCAN+rVV10": 101, "r²SCAN": 101, "PBEsol": 94, "LDA": 99, "HSE06": 102}, "sound_speed_along_c_km_per_s": {"r²SCAN+rVV10": 7.88, "r²SCAN": 7.88, "PBEsol": 7.59, "LDA": 7.67, "HSE06": 7.87}, "gap_eV": {"r²SCAN+rVV10": 3.88, "r²SCAN": 3.91, "PBEsol": 3.37, "LDA": 3.39, "HSE06": 4.68}, "lattice_constants_A": {"r²SCAN+rVV10": [3.264, 5.027], "r²SCAN": [3.267, 5.043], "PBEsol": [3.27, 5.016], "LDA": [3.246, 4.966], "HSE06": [3.269, 5.028]}, "what_explains_them_in_r²SCAN+rVV10": {"c_over_a": 1.54, "mean_u": 0.3931, "least_and_most_buckling_of_a_column_A": [0.32, 0.64], "volume_per_cation_site_A3": 23.19, "density_g_per_cm3": 4.474, "by_element": {"Al": {"coordination": 4.0, "bond_A": 1.908, "bader_charge_e": 2.49, "born_charge_11_33_e": [2.62, 2.75], "shift_against_N_pm_per_MV_per_cm": 0.26, "shift_against_N_pm_per_percent_of_strain": 0.97}, "Lu": {"coordination": 4.1, "bond_A": 2.152, "bader_charge_e": 1.92, "born_charge_11_33_e": [2.76, 3.14], "shift_against_N_pm_per_MV_per_cm": 0.38, "shift_against_N_pm_per_percent_of_strain": 2.33}, "Sc": {"coordination": 3.9, "bond_A": 2.078, "bader_charge_e": 1.89, "born_charge_11_33_e": [3.04, 3.29], "shift_against_N_pm_per_MV_per_cm": 0.46, "shift_against_N_pm_per_percent_of_strain": 2.39}, "N": {"coordination": 3.7, "bond_A": 1.944, "bader_charge_e": -2.32, "born_charge_11_33_e": [-2.71, -2.89]}}, "largest_shear_stress_that_the_held_shape_leaves_GPa": 0.5, "effective_polar_frequency_11_33_per_cm": [608, 499], "ions'_part_of_the_permittivity_33": {"linear": 7.2, "between fields of ±1 MV/cm": 7.19}, "with_the_ions_clamped": {"e33_C_per_m2": -0.49, "C33_GPa": 376}, "ions'_part_of_e33_C_per_m2": {"linear": 2.79, "between strains of ±0.5%": 2.8}}}}, "changes": {"from": "AlN with Sc on 16.7% of the cation sites, stress-free", "the wurtzite phase's static permittivity along c": {"r²SCAN+rVV10": 1.42, "r²SCAN": 1.4, "PBEsol": 1.53, "LDA": 1.55, "HSE06": 1.4, "methods_agree_on_the_sign": "yes"}, "the wurtzite phase's e33, in C/m²": {"r²SCAN+rVV10": 0.31, "r²SCAN": 0.3, "PBEsol": 0.34, "LDA": 0.37, "HSE06": 0.3, "methods_agree_on_the_sign": "yes"}, "the wurtzite phase's d33 with its plane clamped, in pm/V": {"r²SCAN+rVV10": 3.06, "r²SCAN": 2.85, "PBEsol": 3.71, "LDA": 3.86, "HSE06": 3.06, "methods_agree_on_the_sign": "yes"}, "the wurtzite phase's thickness coupling kt², in %": {"r²SCAN+rVV10": 4.9, "r²SCAN": 4.4, "PBEsol": 5.7, "LDA": 6.1, "HSE06": 4.9, "methods_agree_on_the_sign": "yes"}, "the wurtzite phase's C33, in GPa": {"r²SCAN+rVV10": -56, "r²SCAN": -55, "PBEsol": -53, "LDA": -56, "HSE06": -56, "methods_agree_on_the_sign": "yes"}}, "r²SCAN+rVV10_structure_of_the_wurtzite_phase": {"cell_A": [[9.793, 0.0, 0.0], [0.0, 11.308, 0.0], [0.0, 0.0, 10.053]], "fractional_positions": {"Al": "0.0050 0.9999 0.0031; 0.1673 0.2437 0.0089; 0.9952 0.1595 0.2477; 0.1665 0.4087 0.2483; 0.9922 0.0015 0.5011; 0.0002 0.1543 0.7561; 0.0061 0.4937 0.0070; 0.1685 0.7575 0.9975; 0.1626 0.9259 0.2506; 0.0039 0.5081 0.5035; 0.1596 0.7589 0.5071; 0.9988 0.6762 0.7616; 0.1630 0.9215 0.7531; 0.3285 0.9980 0.0047; 0.4957 0.2476 0.0014; 0.3407 0.1646 0.2459; 0.5033 0.4037 0.2576; 0.5079 0.2393 0.5007; 0.3339 0.1537 0.7576; 0.3311 0.4942 0.0171; 0.4944 0.7598 0.0001; 0.5049 0.9246 0.2517; 0.5028 0.7553 0.5044; 0.4992 0.9199 0.7516; 0.8383 0.2450 0.0010; 0.6659 0.1638 0.2521; 0.6705 0.0035 0.5035; 0.8304 0.2381 0.5032; 0.6673 0.1601 0.7499; 0.8344 0.7614 0.9991; 0.8313 0.9298 0.2508; 0.6624 0.4990 0.5069; 0.6668 0.6812 0.7594; 0.8382 0.9196 0.7555", "Lu": "0.1668 0.2422 0.4891; 0.1697 0.4129 0.7555; 0.0029 0.6716 0.2348; 0.8386 0.4126 0.7322; 0.6636 0.4976 0.9863; 0.8270 0.7520 0.5023", "Sc": "0.3371 0.9920 0.4916; 0.4952 0.4074 0.7370; 0.3334 0.6785 0.2416; 0.3364 0.5081 0.4769; 0.3346 0.6746 0.7451; 0.6654 0.0026 0.9918; 0.8339 0.4059 0.2562; 0.6586 0.6701 0.2397", "N": "0.0002 0.0015 0.1910; 0.1671 0.2415 0.2036; 0.9810 0.1573 0.4342; 0.1536 0.4244 0.4384; 0.9992 0.9968 0.6928; 0.1671 0.2265 0.7043; 0.0029 0.1626 0.9477; 0.1703 0.4118 0.9705; 0.0089 0.4861 0.1920; 0.1731 0.7745 0.1812; 0.0128 0.6654 0.4479; 0.1472 0.9170 0.4395; 0.0074 0.5237 0.6906; 0.1522 0.7628 0.6988; 0.0010 0.6661 0.9578; 0.1662 0.9203 0.9431; 0.3339 0.0019 0.1993; 0.5033 0.2454 0.1916; 0.3560 0.1637 0.4308; 0.5151 0.4017 0.4515; 0.3319 0.9939 0.6999; 0.4989 0.2258 0.6894; 0.3323 0.1614 0.9509; 0.4746 0.4055 0.9440; 0.3375 0.4869 0.2128; 0.4978 0.7716 0.1849; 0.3304 0.6946 0.4555; 0.5217 0.9121 0.4410; 0.3368 0.5060 0.6794; 0.5142 0.7630 0.6930; 0.3327 0.6623 0.9627; 0.4831 0.9163 0.9395; 0.6647 0.0056 0.1976; 0.8317 0.2326 0.1897; 0.6685 0.1645 0.4432; 0.8337 0.4148 0.4744; 0.6686 0.9967 0.7018; 0.8358 0.2231 0.6895; 0.6661 0.1823 0.9379; 0.8549 0.4059 0.9507; 0.6563 0.4893 0.1993; 0.8248 0.7722 0.1904; 0.6440 0.6544 0.4459; 0.8306 0.9332 0.4401; 0.6595 0.5192 0.7048; 0.8343 0.7557 0.7173; 0.6641 0.6892 0.9505; 0.8490 0.9196 0.9425"}}, "run_times": ["one phase's search with PET-MAD, and its r²SCAN+rVV10 relaxations in our DFT code (96 atoms): 166 s on 4 vCPUs (AMD EPYC).", "one phase's search with PET-MAD, and its r²SCAN+rVV10 relaxations in our DFT code (96 atoms): 150 s on 8 vCPUs (AMD EPYC).", "r²SCAN+rVV10 relaxations and responses to fields and strains, for 1 phase, in our DFT code (96 atoms): 673 s on 16 vCPUs (AMD EPYC).", "the phases relaxed again in r²SCAN, in our DFT code, with steps from PET-MAD (96 atoms): 48 s on 4 vCPUs (AMD EPYC).", "r²SCAN relaxations and responses to fields and strains, for 1 phase, in our DFT code (96 atoms): 371 s on 16 vCPUs (AMD EPYC).", "the phases relaxed again in PBEsol, in our DFT code, with steps from PET-MAD (96 atoms): 42 s on 4 vCPUs (AMD EPYC).", "PBEsol relaxations and responses to fields and strains, for 1 phase, in our DFT code (96 atoms): 287 s on 16 vCPUs (AMD EPYC).", "the phases relaxed again in LDA, in our DFT code, with steps from PET-MAD (96 atoms): 47 s on 4 vCPUs (AMD EPYC).", "LDA relaxations and responses to fields and strains, for 1 phase, in our DFT code (96 atoms): 403 s on 16 vCPUs (Intel Xeon).", "HSE06 relaxations and responses to fields and strains, for 1 phase, in our DFT code (96 atoms): 164 s on one H200."]}